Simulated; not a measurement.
{"formula": "Pb2GeS4", "space_group": "P2_1/c", "property": "refractive index and optical absorption", "method": {"name": "r²SCAN with spin–orbit coupling, by independent particles, with the shift that would give HSE06's gap without the coupling, and without excitons, local fields or phonons", "program": "dft", "known_error": "In our tests it missed 15 measured gaps of compounds of Tl, Pb or Bi by 0.4 eV on average, mostly too low, and eight refractive indices were 4% too high."}, "notes": ["Each transition is smeared by 0.1 eV, which limits how well an onset is placed.", "The remaining notes are on the crystal's structure and ground state.", "The gap in r²SCAN+rVV10 is typically 20 to 30% too narrow, by our tests.", "With spin–orbit coupling a gap in r²SCAN+rVV10 is usually too narrow, so it needn't be nearer the real one than the gap without."], "caution": "The crystal's structure or ground state is in some doubt; see the notes after the results.", "values": {"refractive_index_at_long_wavelengths": 2.8, "electronic_permittivity": 7.81, "refractive_index_at_589_nm": 3.11, "refractive_index_at_589_nm_by_polarisation": {"along b": 3.01, "at 9° from a": 3.08, "nearly perpendicular to the ab plane": 3.25}, "birefringence_at_long_wavelengths": 0.163, "birefringence_at_589_nm": 0.248, "abbe_number": null, "onset_of_direct_absorption_at_1_per_μm_eV": 2.63, "onset_above_band_gap_eV": 0.25, "onset_of_direct_absorption_at_10_per_μm_eV": 2.85, "direct_absorption_at_589_nm_per_μm": 0, "efficiency_of_an_ideal_solar_cell_0.5_μm_thick_by_direct_absorption_percent": 9.5}, "structure": {"cell": {"a": 7.966, "b": 9.04, "c": 10.878, "beta": 114.25}, "sites": [["Pb", "4e", 0.0387, 0.1768, 0.3406], ["Pb", "4e", 0.407, 0.0611, 0.1523], ["Ge", "4e", 0.286, 0.6892, 0.9941], ["S", "4e", 0.0811, 0.632, 0.4422], ["S", "4e", 0.2301, 0.5891, 0.7961], ["S", "4e", 0.2481, 0.5157, 0.1258], ["S", "4e", 0.4433, 0.2022, 0.8993]], "relaxed_in": "r²SCAN+rVV10", "starting_structure": "a measured one from the Crystallography Open Database"}, "ground_state": {"method": "r²SCAN+rVV10", "program": "dft", "energy_above_hull_meV_per_atom": 0, "magnetic_order": "none"}, "notes_on_the_results": {"notes": ["Every transition is moved up by 0.46 eV, which without the coupling would make the least direct gap 2.81 eV, as in HSE06. The coupling narrows r²SCAN's least direct gap by 0.29 eV, to 2.06 eV, which the shift makes 2.52 eV. It narrows r²SCAN's band gap by 0.28 eV, and the same change turns the 2.66 eV in HSE06 into 2.38 eV.", "The polarisations' onsets lie close together: their spread, from where one reaches 1 per μm to where all do, is 0.04 eV.", "Up to 10 eV, the mean ε₂, smoothed by 0.1 eV, has a peak of 10 at 4.1 eV.", "The mean index rises by 0.3905 from 656 to 486 nm, for an Abbe number of 5.4, which doesn't count, since the crystal absorbs at or near those wavelengths.", "Sunlight (AM1.5G) offers 7.7 mA/cm² above the band gap of 2.38 eV, of which a film 500 nm thick on a mirror, with no reflection at its front, absorbs 5.0 by direct transitions. With only the radiative loss of a perfect absorber with that gap, a film's efficiency would be 9.5%.", "Without the coupling, by the same functional and shift, absorption would reach 1 per μm at 2.92 eV, which is 0.26 eV above its band gap of 2.66 eV; the spread between polarisations would be 0.14 eV; the index at 589 nm would be 2.96; the Abbe number would be 8.8; a film's efficiency would be 5.4%.", "The remaining notes are on the crystal's structure and ground state.", "The ground state's band edges weren't searched for again with spin–orbit coupling, so its gap with that may be too wide."]}, "run_times": {"this_property": ["r²SCAN single point (28 atoms, 16 k-points): 19 s on 4 vCPUs (AMD EPYC).", "r²SCAN single point (28 atoms, 48 k-points): 13 s on 16 vCPUs (AMD EPYC).", "r²SCAN single point with band energies, 4 runs (28 atoms, 16 k-points): from 14 s (bands at 19 k-points) to 41 s (bands at 63 k-points) on 16 vCPUs (AMD EPYC), summing to 90 s.", "HSE06 single point with band energies (28 atoms, 20 k-points, bands at 7 k-points): 43 s on 32 vCPUs (AMD EPYC).", "r²SCAN+SOC single point with band energies (28 atoms, 16 k-points, with a search for the band edges over many further k-points): 26 s on 16 vCPUs (AMD EPYC).", "r²SCAN+SOC single point with independent-particle optics (28 atoms, 24 k-points, 192-point k-mesh for the optics, 522 bands): 7.9 min on 16 vCPUs (AMD EPYC).", "r²SCAN single point with independent-particle optics (28 atoms, 24 k-points, 192-point k-mesh for the optics, 261 bands): 91 s on 16 vCPUs (AMD EPYC).", "r²SCAN single point with independent-particle optics (28 atoms, 24 k-points, 261 bands, k·p interpolation between the k-points): 3.2 min on 4 vCPUs (AMD EPYC).", "Together these used 3.7 vCPU-hours."]}}